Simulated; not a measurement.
{"formula": "Ti2CrCo", "space_group": "P4/mmm", "property": "relaxed structure and formation energy", "method": {"name": "r²SCAN", "program": "dft", "known_error": "On magnetic metals in our tests, it missed measured formation enthalpies by 0.08 eV per atom and volumes by 2% on average. Its competing phases and elements may have used any of our builds. Put on one zero, their energies agreed within 0.13 meV per atom in nine of ten, but about one magnetic run in fifty ended in another state."}, "notes": ["A learned potential took the relaxation's first steps, and DFT finished it. No distortion of lower symmetry was looked for, except any that an order of spins or orbitals brings, so the crystal may be unstable against one.", "The hull is built from a list of measured and predicted phases of these elements, in the same method. Most of those were relaxed by a learned potential and then loosely by DFT, which in a few left the potential's cell as it was.", "In our tests the cohesive energies of 22 transition metals missed by 0.4 eV per atom on average, and a compound carries its elements' errors in proportion.", "The states at the Fermi level are averaged over about 0.1 eV.", "r²SCAN puts the magnetic metals Cr, Fe and Co too low in energy beside many of their compounds, so one that has been made can seem unstable, most of all where that element is among its competing phases. In our tests, the formation energies of CoSb, Co₂P, Zr₂Co, HfCo₂, FeGe, FeSi and Cr₃Si lay about 0.1 to 0.2 eV per atom above measured ones, but those of Pt's alloys with Cr or Fe (CrPt₃, FePt, FePt₃ and Fe₃Pt) lay about as far below.", "r²SCAN can give a metal moments that are too large, or that the real one lacks, and can choose the wrong order."], "values": {"formation_energy_eV_per_atom": -0.131, "energy_above_hull_meV_per_atom": 73, "cohesive_energy_eV_per_atom": 4.53, "band_gap_eV": 0.0, "states_at_fermi_level_per_eV_per_atom": 0.86, "unenhanced_sommerfeld_coefficient_mJ_per_K2_per_mol_of_atoms": 2.02, "density_g_per_cm3": 6.28, "volume_Å3_per_atom": 13.65, "magnetic_order": "ferromagnetic", "kind_of_order_is_decided_in_this_method": true, "net_moment_μB_per_formula_unit": 1.37, "dimensions_of_bonding": 3, "is_polar": false, "nearest_neighbours_Å": {"Ti–Co": 2.61, "Ti–Cr": 2.61}, "neighbours": {"Ti": "4 Cr at 2.61 Å, 4 Co at 2.61 Å and 6 Ti (2 at 2.99 and 4 at 3.02 Å)", "Cr": "8 Ti at 2.61 Å, 2 Cr at 2.99 Å and 4 Co at 3.02 Å", "Co": "8 Ti at 2.61 Å, 2 Co at 2.99 Å and 4 Cr at 3.02 Å"}, "lowest_mixture_of_other_formulas": [{"formula": "TiCo", "space_group": "Pm-3m", "share_of_atoms": 0.5, "formation_energy_eV_per_atom": -0.408, "structure_is_from": "the Materials Project"}, {"formula": "Cr", "share_of_atoms": 0.25}, {"formula": "Ti", "share_of_atoms": 0.25}], "energy_above_that_mixture_meV_per_atom": 73}, "structure": {"cell": {"a": 4.27, "c": 2.995}, "sites": [["Ti", "2e", 0, 0.5, 0.5], ["Cr", "1a", 0, 0, 0], ["Co", "1c", 0.5, 0.5, 0]], "relaxed_in": "r²SCAN", "before_relaxation": {"source": "a calculated one from the Alexandria database", "space_group": "P4/mmm", "cell": {"a": 4.222, "c": 3.002}, "sites": [["Ti", "2e", 0, 0.5, 0.5], ["Cr", "1a", 0, 0, 0], ["Co", "1c", 0.5, 0.5, 0]]}}, "notes_on_the_results": {"notes": ["The formation energy is relative to ω-Ti (lower in r²SCAN than its usual form), antiferromagnetic bcc Cr and ferromagnetic fcc Co (lower in r²SCAN than its usual form).", "Another structure of this formula, one built by analogy with a form of Ti₂MnCo, in space group Fm-3m, lies 26 meV per atom above the crystal."]}, "run_times": {"relaxation_and_ground_state": ["The learned potential PET-OMat, first guess at the structure, which DFT may not use (4 atoms): 10 s on 4 vCPUs (AMD EPYC).", "r²SCAN single point, 7 runs (spin-polarised): from 14 s (4 atoms, 160 k-points) to 66 s (8 atoms, 256 k-points, light settings) on 4 vCPUs (Intel Xeon), summing to 4.1 min.", "r²SCAN relaxation, 2 runs (4 atoms, spin-polarised): 18 s (686 k-points, 6 steps) and 32 s (588 k-points, 8 steps) on 4 vCPUs (Intel Xeon).", "r²SCAN relaxation, 5 runs (spin-polarised): from 9 s (4 atoms, 3,630 k-points, 5 steps) to 39 s (16 atoms, 972 k-points, 5 steps) on 16 vCPUs (AMD EPYC), summing to 83 s.", "r²SCAN single point, 14 runs (light settings): from 6 s (4 atoms, 512 k-points) to 51 s (16 atoms, 128 k-points, spin-polarised) on 4 vCPUs (Intel Xeon), summing to 5.8 min.", "r²SCAN single point (16 atoms, 972 k-points, spin-polarised): 17 s on 16 vCPUs (AMD EPYC).", "r²SCAN single point with band energies (4 atoms, 3,630 k-points, bands at 354 k-points, spin-polarised): 11 s on 16 vCPUs (Intel Xeon).", "Together these used 73 vCPU-minutes."]}}